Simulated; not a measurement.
{"formula": "CuTaO3", "space_group": "C2/m", "property": "spin–orbit splittings at the band edges", "method": {"name": "r²SCAN with spin–orbit coupling", "program": "dft", "known_error": "In our tests on 11 semiconductors with no atom heavier than tellurium, r²SCAN's split-off energies were typically 5% under the measured ones (in Carrier and Wei, arXiv:cond-mat/0403409), while its gaps are usually too narrow, and its spin splittings have had only one test against measurement (Sakano et al., arXiv:1205.3005)."}, "notes": ["The bands, and so the gap, were made self-consistent with spin–orbit coupling, with no atom moved.", "The crystal has an inversion, which with time reversal keeps every level twofold, so no band's spins are split.", "Coordinates of k are in the reciprocal axes of the conventional cell.", "The remaining notes are on the crystal's structure and ground state.", "r²SCAN binds monovalent Cu in oxides too weakly against divalent Cu and the metal, by about 0.1 eV for each Cu atom in our test against measurement. So it makes Cu₂O unstable against CuO and Cu, though the real one is stable.", "r²SCAN puts Cu's and Ag's filled d levels too high, so such a compound's gap is typically 0.8 to 1.5 eV too narrow, and can close."], "caution": "The crystal's structure or ground state is in some doubt; see the notes after the results.", "structure": {"cell": {"a": 9.523, "b": 8.534, "c": 6.762, "beta": 90.21}, "sites": [["Cu", "4g", 0, 0.1542, 0], ["Cu", "4i", 0.2187, 0, 0.2034], ["Ta", "4h", 0, 0.2005, 0.5], ["Ta", "4i", 0.252, 0, 0.7294], ["O", "4i", 0.1287, 0, 0.4431], ["O", "4i", 0.3185, 0, 0.9793], ["O", "8j", 0.0958, 0.1631, 0.7588], ["O", "8j", 0.1312, 0.3386, 0.3915]], "relaxed_in": "r²SCAN", "starting_structure": "a calculated one from the Materials Project"}, "values": {"r²SCAN_gap_without_the_coupling_eV": 1.79, "r²SCAN_gap_with_the_coupling_eV": 1.75, "valence_top_at": "near k = (0, 0.17, 0)", "conduction_bottom_at": "near k = (0, 0.58, 0)", "valence_spin_splitting_meV": 0, "valence_spin_splitting_coefficient_α_eV_Å": 0, "conduction_spin_splitting_meV": 0, "conduction_spin_splitting_coefficient_α_eV_Å": 0}, "measured": ["Measured on CuTaO3 (R-3c): band gap 2.23 eV (powder, diffuse reflectance)."], "ground_state": {"method": "r²SCAN", "program": "dft", "energy_above_hull_meV_per_atom": 42, "magnetic_order": "none"}, "notes_on_the_results": {"notes": ["Without the coupling, neither edge is a threefold level that lies clear of the other bands, so no split-off energy is given.", "The remaining notes are on the crystal's structure and ground state.", "Learned potentials relaxed some other structures of this formula and put them higher, and DFT didn't calculate them, so one may still be lower."]}, "run_times": {"this_property": ["r²SCAN+SOC single point with band energies (20 atoms, 36 k-points, with a search for the band edges over many further k-points): 20 s on 16 vCPUs (AMD EPYC)."]}}